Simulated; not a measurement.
{"formula": "La2FeSn2", "space_group": "C2/m", "property": "band gap", "method": {"name": "HSE06, without phonons or spin–orbit coupling", "program": "dft", "known_error": "In our tests HSE06 closed several narrow gaps, of up to 0.3 eV, and an optical one of 0.75 eV. A zero can also be false where the real crystal has a lower symmetry."}, "notes": ["The remaining notes are on the crystal's structure and ground state.", "r²SCAN puts the magnetic metals Cr, Fe and Co too low in energy beside many of their compounds, so one that has been made can seem unstable, most of all where that element is among its competing phases.", "r²SCAN can give a metal moments that are too large, or that the real one lacks, and can choose the wrong order."], "caution": "The crystal's structure or ground state is in some doubt; see the notes after the results.", "values": {"band_gap_eV": 0.0}, "structure": {"cell": {"a": 11.818, "b": 4.696, "c": 11.425, "beta": 118.77}, "sites": [["La", "4i", 0.0022, 0, 0.1684], ["La", "4i", 0.1865, 0, 0.6024], ["Fe", "4i", 0.2796, 0, 0.1333], ["Sn", "4i", 0.3424, 0, 0.9311], ["Sn", "4i", 0.4915, 0, 0.6293]], "relaxed_in": "r²SCAN", "starting_structure": "a guess, made by putting other elements into a structure that a learned potential had relaxed, and scaling its cell"}, "ground_state": {"method": "r²SCAN", "program": "dft", "energy_above_hull_meV_per_atom": 146, "band_gap_eV": 0.0, "band_gap_with_spin_orbit_eV": 0.0, "magnetic_order": "antiferromagnetic"}, "notes_on_the_results": {"notes": ["The remaining notes are on the crystal's structure and ground state.", "Against the structure on which the magnetic orders were first compared, the lowest one's relaxation strains the crystal by up to 1.1% and shifts atoms by up to 0.09 Å."]}, "run_times": {"this_property": ["HSE06 single point with band energies (20 atoms, 36 k-points, bands at 9 k-points, spin-polarised): 1.7 min on 32 vCPUs (AMD EPYC).", "HSE06 single point (20 atoms, 36 k-points, spin-polarised): 67 s on 32 vCPUs (AMD EPYC).", "Together these used 91 vCPU-minutes."]}}